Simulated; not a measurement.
{"formula": "CsB3S5", "space_group": "P2_12_12_1", "property": "orbital make-up of the electronic states", "method": {"name": "r²SCAN, with Löwdin's projections of the states", "program": "our DFT code", "known_error": "In our tests on 61 crystals, our DFT code and VASP agreed within 0.05 eV on a centre and 1 point on a share nine times in ten, but another choice of orbitals often changes a share by 10 to 60% of itself, and typically moves a centre by 0.1 eV, or by 0.3 for an early metal's d and 0.7 for a metal's p."}, "notes": ["Our DFT code projects the states on free atoms' orbitals, made orthogonal by Löwdin's method, and our own script averages over energy, so counts and shares are approximate.", "A shell's centre is the mean energy of the middle 80% of its filled states, over all its element's atoms, and its marks are the means around their 10% and 90% points. Its count includes its share of the bonds, so a formally empty shell has one too.", "Energies are from the valence-band top, and states are counted down to −17 eV. A shell may have gaps between its marks, so its centre is a mean and needn't be a level. Weight in a distant band can pull a mark far out, and the centre too.", "The shares of the highest filled and the lowest empty state are means over any states that are degenerate with them. Those within 0.3 eV can differ, since a flatter band nearby can outweigh that state.", "The rest of the states lies in shells that aren't named, such as most elements' outer s, or in no orbital, as between the atoms. Most metals' empty p shells aren't projected on, so their neighbours' counts and shares take in part of that weight.", "The empty d shell of Cs isn't projected on, so the other atoms' shares take in part of that weight.", "These states are calculated without spin–orbit coupling, which would split Cs 5p.", "The remaining notes are on the crystal's structure and ground state.", "The gap in r²SCAN is typically 20 to 30% too narrow, by our tests."], "caution": "The crystal's structure or ground state is in some doubt; see the notes after the results.", "values": {"filled_shells": {"Cs 5p": {"electrons_per_atom": 6.0, "centre_eV": -7.75, "lower_mark_eV": -7.9, "upper_mark_eV": -7.6}, "B 2p": {"electrons_per_atom": 2.3, "centre_eV": null, "lower_mark_eV": null, "upper_mark_eV": -1.9}, "S 3p": {"electrons_per_atom": 4.4, "centre_eV": -2.66, "lower_mark_eV": -6.6, "upper_mark_eV": -0.4}}, "shares_within_0.3_eV_of_the_valence_band_top_percent": {"S 3p": 95, "B 2p": 2, "the rest": 3}, "shares_within_0.3_eV_of_the_conduction_band_bottom_percent": {"B 2p": 59, "S 3p": 23, "the rest": 18}, "shares_of_the_highest_filled_state_percent": {"S 3p": 96, "B 2p": 2, "the rest": 2}, "shares_of_the_lowest_empty_state_percent": {"B 2p": 58, "S 3p": 23, "the rest": 19}}, "structure": {"cell": {"a": 7.467, "b": 10.659, "c": 10.883}, "sites": [["Cs", "4a", 0.1872, 0.1396, 0.4057], ["B", "4a", 0.0711, 0.2369, 0.7902], ["B", "4a", 0.1934, 0.503, 0.7519], ["B", "4a", 0.1526, 0.3981, 0.0019], ["S", "4a", 0.0483, 0.0764, 0.7331], ["S", "4a", -0.0076, 0.2831, 0.9414], ["S", "4a", 0.1851, 0.3375, 0.6833], ["S", "4a", 0.1371, 0.3929, 0.1686], ["S", "4a", 0.2063, 0.4987, 0.416]], "relaxed_in": "r²SCAN", "starting_structure": "a calculated one from the Open Quantum Materials Database"}, "ground_state": {"method": "r²SCAN", "program": "our DFT code", "energy_above_hull_meV_per_atom": 10, "magnetic_order": "none"}, "notes_on_the_results": {"notes": ["Part of B 2p lies far down, among the s bands, which pull its lower mark down to −13.2 eV, and can pull its centre too, which comes out at −6.13 eV, so neither is given as a value.", "The highest energy at which Cs 5p holds most of the states is −7.56 eV, with no empty range between that and the next filled states.", "The remaining notes are on the crystal's structure and ground state.", "The crystal's relaxation moved far from the starting structure.", "The crystal lies 10 meV per atom above another structure of this formula, one built by analogy with a form of CsB₃O₅, in space group P2_12_12_1 too but with its atoms arranged differently."]}, "run_times": {"this_property": ["Our DFT code, r²SCAN single point with density of states (36 atoms, 36 k-points, 240-point k-mesh for the density of states): 4.0 min on 16 vCPUs (Intel Xeon)."]}}